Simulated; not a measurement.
{"formula": "PaNI", "space_group": "R-3m", "property": "Bader charges", "method": {"name": "r²SCAN+rVV10, with Bader's analysis of the density", "program": "our DFT code", "known_error": "In our tests on over 100 crystals, our DFT code's and VASP's mean charges of an element differed by 0.01 e in the median, and by about 0.3 e at most, in perchlorates, where our DFT code's match a calculation with all the electrons."}, "notes": ["A Bader charge is not an oxidation state: in a salt it's usually smaller, and in an alloy it also counts how the atoms share the space.", "Our own script averages the atoms' charges, and gives any maximum of the density on a bond between two like atoms of a non-metal or metalloid to those atoms.", "The values leave out spin–orbit coupling.", "The remaining notes are on the crystal's structure and ground state.", "Few compounds of Pa have been made, so a missing competing phase is likelier than usual.", "A partly filled 5f shell has several states in r²SCAN, and a calculation can end in one that is up to 0.1 eV per atom above the lowest, with another gap and another ranking of the magnetic orders.", "r²SCAN puts the filled 5f levels of protactinium too high and the empty ones too low, so the real gap may be much wider than r²SCAN's, as it was by 1.5 to 2 eV in our tests of three dioxides.", "r²SCAN+rVV10 can choose the wrong magnetic order, or give one to a crystal that really has none."], "caution": "The crystal's structure or ground state is in some doubt; see the notes after the results.", "values": {"mean_charges_e": {"Pa": 2.24, "N": -1.66, "I": -0.58}, "mean_basin_volumes_Å3": {"Pa": 19.4, "N": 13.4, "I": 40.3}}, "structure": {"cell": {"a": 3.933, "c": 32.707}, "sites": [["Pa", "6c", 0, 0, 0.2088], ["N", "6c", 0, 0, 0.1403], ["I", "6c", 0, 0, 0.3867]], "relaxed_in": "r²SCAN+rVV10", "starting_structure": "a calculated one, made by putting other elements into a structure from the Materials Project or the Crystallography Open Database and relaxing it with the learned potential PET-OMat"}, "ground_state": {"method": "r²SCAN+rVV10", "program": "our DFT code", "energy_above_hull_meV_per_atom": 0, "magnetic_order": "antiferromagnetic"}, "notes_on_the_results": {"notes": ["The remaining notes are on the crystal's structure and ground state.", "The ground state's moments on protactinium are the spins alone, without the orbital moments that spin–orbit coupling brings. The real moments on protactinium, and their order, may be quite different, or they may vanish."]}, "run_times": {"this_property": ["Our DFT code, r²SCAN+rVV10 single point with Bader charges (6 atoms, 338 k-points, spin-polarised): 2.1 min on 4 vCPUs (Intel Xeon)."]}}